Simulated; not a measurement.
{"formula": "LaMg2VN4", "space_group": "Pmn2_1", "property": "electric field gradients and quadrupole couplings", "method": {"name": "r²SCAN", "program": "dft", "known_error": "In our tests on 74 crystals, 83 quadrupole couplings of various elements lay typically 10% from the measured ones, and within 25% four times in five, though small ones can be far off."}, "notes": ["The gradients are for atoms at rest. Vzz is the tensor's principal value of largest size. A coupling is the size of eQVzz/h, for the isotope's tabulated quadrupole moment Q (Stone, IAEA, INDC(NDS)-0833, 2021). A site's number counts its element's sites in the structure's order.", "The remaining notes are on the crystal's structure and ground state.", "The gap in r²SCAN is typically 20 to 30% too narrow, by our tests."], "caution": "Some of these results are doubtful; see the notes after them.", "structure": {"cell": {"a": 7.1, "b": 5.826, "c": 5.427}, "sites": [["La", "2a", 0, 0.1499, 0], ["Mg", "4b", 0.2454, 0.3397, 0.485], ["V", "2a", 0, 0.8051, 0.4786], ["N", "2a", 0, 0.1201, 0.5212], ["N", "2a", 0, 0.7665, 0.1488], ["N", "4b", 0.2074, 0.6729, 0.6067]], "relaxed_in": "r²SCAN", "starting_structure": "a calculated one from the Alexandria database"}, "values": {"sites": {"La": {"Vzz_1e21_V_per_m2": 8.33, "asymmetry": 0.24, "isotope": "139La", "quadrupole_coupling_size_MHz": 41.5, "highest_NQR_line_MHz": 8.84}, "Mg": {"Vzz_1e21_V_per_m2": -0.78, "asymmetry": 0.9, "isotope": "25Mg", "quadrupole_coupling_size_MHz": 3.74, "highest_NQR_line_MHz": 1.01}, "V": {"Vzz_1e21_V_per_m2": -2.37, "asymmetry": 0.83, "Vzz_axis": "at 55° to its shortest bond (to N)", "isotope": "51V", "quadrupole_coupling_size_MHz": 2.98, "highest_NQR_line_MHz": 0.592}, "N1": {"Vzz_1e21_V_per_m2": -1.01, "asymmetry": 0.72, "isotope": "14N", "quadrupole_coupling_size_MHz": 0.5, "highest_NQR_line_MHz": 0.464}, "N2": {"Vzz_1e21_V_per_m2": -0.55, "asymmetry": 0.8, "isotope": "14N", "quadrupole_coupling_size_MHz": 0.274, "highest_NQR_line_MHz": 0.26}, "N3": {"Vzz_1e21_V_per_m2": -1.0, "asymmetry": 0.83, "isotope": "14N", "quadrupole_coupling_size_MHz": 0.495, "highest_NQR_line_MHz": 0.474}}}, "ground_state": {"method": "r²SCAN", "program": "dft", "energy_above_hull_meV_per_atom": 0, "magnetic_order": "none"}, "notes_on_the_results": {"notes": ["By Löwdin's projections, V's d orbitals hold 3.48 electrons, and dxy + dx²−y² − (dxz + dyz)/2 − dz² is −0.06, with z along the axis of Vzz. These counts move charge from anions to cations, so they compare only between sites with like neighbours, and to about 0.03 electron. A positive imbalance makes Vzz more positive, but uneven p orbitals, which aren't counted, often outweigh it.", "Where the asymmetry is near 1, Vzz's sign and axis say little."]}, "run_times": {"this_property": ["r²SCAN single point with electric field gradients (16 atoms, 180 k-points): 31 s on 4 vCPUs (AMD EPYC).", "r²SCAN single point (16 atoms, 180 k-points): 57 s on 4 vCPUs (AMD EPYC).", "Together these used 5.9 vCPU-minutes."]}}